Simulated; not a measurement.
{"material": "amorphous As₂₀Te₆₀S₁₃Se₇", "family": "infrared chalcogenide glasses", "design": {"base": "Te", "second": "S", "second_percent": 13, "third": "Se", "third_percent": 7, "fourth": "As", "fourth_percent": 20}, "nominal_atomic_percent": {"As": 20.0, "S": 13.0, "Se": 7.0, "Te": 60.0}, "method": "One cell of this glass, which learned potentials quenched from the melt and DFT then relaxed. One cell's values scatter about the glass's. The melts were cooled under a load, which was chosen to bring six trial glasses near their measured densities. So fast a quench leaves more disorder than a real glass has, and the composition may really crystallise or unmix. VASP then calculated the cells in r²SCAN+rVV10 at one k-point, without spin. A cell counts as relaxed if no force is over 0.15 eV/Å. A learned potential proposes how the ions follow a strain or a field, and directions in which it slides are pinned. That can leave one cell's modulus a fifth too high. The moduli are Voigt's averages, an upper bound. Neighbours are counted within 0.4 Å of the sum of their covalent radii but not across four-membered rings, and their means are over the atoms. The mean bond length averages each kind of bond's median. The formation energy is from the elements' crystals and molecules, whose runs had their own cutoff and k-meshes, with no correction. The electrons' responses are plain r²SCAN's. The spectrum is of independent electrons on a finer mesh, with the empty bands raised by HSE06's shift. Tauc's line is fitted where α is 100,000 to 400,000 per cm. The index is at 1550 nm, from that spectrum alone. The index leaves out the defects' absorption, below the Tauc gap or under 0.25 eV in r²SCAN. A nearly gapless cell's index can be a fifth from the others'.", "check_against_measurements": {"summary": "Against measurements on chalcogenide films and glasses, this method's mean error, and its root-mean-square error in a change, were: density 3% low and 4% (32 cases, and 1 with no value); Young's modulus 14% low and 20% (32 cases); index 7% high and 11% (18 cases); dielectric constant κ 4% high and 24% (8 cases, and 2 with no value); Tauc gap 22% low and 29% (27 cases). Over amorphous materials of all sorts, they were 1% high and 2% for 50 bond lengths, and 1% high and 13% for 53 coordination numbers. Between like materials the Tauc gap did no better than predicting no change. There were too few cases to judge dielectric constant κ. No formation energy or thermal conductivity was compared.", "properties": {"density": {"bar": "met", "least_change_taken_as_resolved": "10%"}, "Young's modulus": {"bar": "missed, with an error in a change of 20%, against a bar of 13% and 44% for predicting no change", "least_change_taken_as_resolved": "22%"}, "refractive index": {"bar": "missed, with an error in a change of 11%, against a bar of 3.5% and 22% for predicting no change", "least_change_taken_as_resolved": "13%"}, "mean bond length": {"bar": "missed, with an error in a change of 2.7% among films, against a bar of 2% and 22% for predicting no change", "least_change_taken_as_resolved": "4%"}, "mean coordination number": {"bar": "missed, with an error in a change of 13% (15% among films), against a bar of 10% and 69% for predicting no change", "least_change_taken_as_resolved": "17%"}}, "failed": {"Tauc gap, between like materials": "an error in a change of 29%, against a bar of 9% and 24% for predicting no change"}}, "atoms_in_the_cell": {"As": 20, "S": 13, "Se": 7, "Te": 60}, "density_g_per_cm3": 5.113, "youngs_modulus_gpa": 19.117, "mean_coordination": 2.3, "mean_bond_length_angstrom": 2.64, "formation_energy_ev_per_atom": 0.076, "bulk_modulus_gpa": 15.173, "shear_modulus_gpa": 7.41, "failures": [], "structure_from_the_learned_potential": {"cubic_cell_side_angstrom": 14.741, "positions_angstrom": {"As": [[2.595, 1.539, 0.158], [1.162, 8.063, 3.611], [9.021, 6.834, 10.817], [7.323, 12.655, 8.685], [8.359, 13.748, 2.014], [10.969, 1.143, 4.12], [11.154, 6.179, 14.033], [7.011, 8.499, 12.874], [14.118, 3.781, 0.381], [4.006, 7.938, 12.864], [2.473, 6.864, 0.897], [1.431, 5.482, 10.453], [14.297, 8.717, 0.122], [14.176, 2.115, 5.054], [0.81, 8.77, 11.763], [3.876, 4.075, 13.17], [5.246, 0.037, 6.62], [12.587, 6.417, 3.697], [8.855, 4.109, 1.628], [6.358, 2.147, 0.268]], "S": [[6.072, 3.441, 13.099], [3.074, 6.987, 3.108], [14.074, 10.003, 13.052], [12.306, 1.161, 5.932], [2.502, 7.257, 9.844], [14.719, 6.152, 3.075], [4.591, 6.928, 0.112], [2.603, 2.222, 12.748], [11.474, 8.158, 0.241], [5.196, 9.881, 13.072], [8.63, 2.233, 0.343], [5.75, 6.974, 11.747], [5.922, 12.653, 6.886]], "Se": [[11.293, 6.728, 11.63], [5.869, 11.579, 10.297], [8.3, 9.223, 10.951], [6.666, 4.122, 2.471], [3.434, 3.779, 0.79], [0.347, 1.759, 1.157], [1.968, 9.214, 0.49]], "Te": [[1.584, 0.344, 4.421], [9.91, 7.069, 8.367], [3.949, 12.452, 1.059], [7.626, 1.207, 5.987], [6.628, 6.453, 4.293], [1.1, 13.908, 13.509], [9.782, 4.237, 8.164], [11.519, 11.967, 0.376], [9.92, 8.58, 5.147], [11.447, 11.789, 8.027], [3.337, 13.04, 12.188], [12.484, 4.752, 5.754], [0.85, 1.977, 7.289], [9.181, 0.966, 8.373], [6.438, 4.069, 8.564], [6.399, 0.457, 3.066], [12.145, 10.681, 10.455], [8.824, 10.685, 7.772], [12.729, 8.625, 5.294], [12.969, 2.944, 12.835], [4.26, 9.963, 9.131], [0.9, 11.941, 4.731], [4.48, 3.119, 5.268], [3.282, 10.394, 4.694], [2.224, 3.088, 3.7], [6.197, 8.267, 7.986], [13.966, 5.631, 8.9], [13.95, 2.454, 9.498], [4.661, 12.755, 3.667], [1.092, 12.715, 1.304], [12.253, 12.345, 4.559], [1.681, 11.509, 10.496], [7.019, 12.474, 0.131], [7.09, 9.637, 1.951], [4.728, 5.644, 6.413], [12.506, 0.34, 13.632], [0.17, 6.29, 12.66], [12.551, 14.331, 2.628], [14.296, 9.119, 9.465], [10.274, 10.036, 13.464], [6.39, 14.715, 13.327], [9.778, 3.743, 11.172], [9.812, 13.727, 5.355], [7.651, 2.131, 10.424], [8.993, 7.63, 2.617], [1.281, 8.071, 6.264], [13.134, 10.384, 1.975], [9.816, 4.269, 5.195], [9.521, 12.312, 11.676], [4.666, 0.374, 9.195], [9.754, 14.688, 13.053], [6.249, 9.127, 5.327], [14.102, 13.503, 7.753], [13.947, 14.404, 10.316], [0.92, 5.299, 6.729], [12.161, 3.543, 2.045], [1.793, 12.092, 7.632], [3.961, 3.014, 9.391], [8.541, 5.945, 14.422], [8.47, 11.607, 3.528]]}}, "structure_relaxed_by_dft": {"cubic_cell_side_angstrom": 14.87, "positions_angstrom": {"As": [[2.586, 1.555, 0.067], [1.4, 8.015, 3.614], [9.054, 6.056, 10.861], [6.478, 13.109, 9.041], [8.524, 13.845, 2.158], [11.498, 1.482, 3.487], [11.104, 6.177, 14.229], [7.49, 8.151, 12.444], [14.377, 3.861, 0.568], [4.307, 8.288, 12.79], [2.421, 6.983, 0.717], [1.344, 5.461, 10.872], [14.491, 8.887, 0.006], [14.712, 2.431, 5.09], [0.854, 8.898, 11.758], [3.805, 4.032, 13.031], [4.673, 0.34, 7.063], [12.941, 6.729, 4.047], [8.669, 4.056, 1.664], [6.036, 2.46, 0.399]], "S": [[6.005, 3.421, 13.18], [3.241, 6.94, 2.891], [14.264, 10.18, 13.086], [12.815, 1.259, 5.33], [2.497, 7.169, 10.231], [0.12, 6.108, 3.37], [4.455, 6.835, 14.582], [2.624, 2.057, 12.723], [11.524, 8.221, 0.066], [6.048, 9.661, 13.405], [8.345, 2.179, 0.432], [5.717, 7.062, 11.484], [4.62, 13.026, 7.762]], "Se": [[11.233, 6.548, 11.783], [5.81, 11.549, 10.747], [8.559, 9.136, 10.509], [6.285, 4.353, 1.95], [3.31, 3.818, 0.594], [0.35, 1.735, 1.15], [1.995, 9.374, 0.426]], "Te": [[1.84, 0.58, 4.735], [9.944, 6.596, 8.449], [4.044, 12.576, 1.244], [7.377, 0.582, 6.328], [6.548, 6.72, 4.762], [1.039, 13.793, 13.676], [9.93, 3.812, 7.943], [11.542, 12.009, 14.782], [10.418, 9.136, 5.514], [11.726, 11.799, 7.993], [3.344, 12.714, 12.619], [12.662, 4.894, 5.926], [0.729, 1.818, 7.541], [9.278, 0.529, 8.574], [6.81, 4.021, 8.798], [6.48, 0.331, 3.237], [12.304, 10.827, 10.51], [8.046, 11.49, 7.593], [13.401, 8.816, 5.639], [13.454, 3.518, 12.979], [4.221, 10.042, 9.475], [0.646, 11.762, 4.171], [5.184, 3.28, 5.9], [3.214, 10.385, 4.705], [3.535, 2.523, 3.719], [6.927, 9.058, 8.219], [14.084, 5.646, 9.218], [13.718, 2.432, 9.563], [4.84, 12.949, 3.864], [1.319, 13.301, 1.622], [12.118, 12.616, 4.05], [1.826, 11.34, 10.656], [7.156, 12.424, 0.395], [8.328, 9.672, 1.78], [4.324, 5.874, 6.334], [12.589, 0.829, 13.138], [14.87, 6.437, 12.99], [12.744, 14.444, 2.067], [14.417, 9.233, 9.478], [10.26, 9.92, 13.412], [6.554, 14.48, 13.514], [10.007, 3.614, 11.31], [10.087, 14.079, 5.427], [7.825, 1.936, 10.54], [9.408, 7.665, 3.431], [1.584, 8.134, 6.32], [12.983, 10.571, 1.745], [10.001, 4.164, 5.153], [9.474, 12.304, 11.561], [4.176, 0.925, 9.589], [9.328, 14.744, 12.866], [6.001, 9.319, 5.369], [13.825, 13.615, 7.67], [13.744, 14.663, 10.803], [0.834, 5.425, 6.993], [12.112, 3.599, 1.972], [1.076, 12.034, 6.938], [4.154, 3.665, 9.826], [8.52, 6.022, 14.767], [8.945, 11.707, 3.673]]}}, "run_times": ["melt and quench on a learned NEP in LAMMPS, and an anneal on PET-MAD-S 1.6, 6 runs (100 atoms): 980 to 1,162 s each on 4 vCPUs (AMD EPYC).", "r²SCAN+rVV10 relaxation in VASP, 6 runs (100 atoms): 1,180 to 3,755 s each on 16 vCPUs (AMD EPYC, Intel Xeon).", "a step, with no result, 4 runs: 71 to 140 s each on 16 vCPUs (AMD EPYC, Intel Xeon).", "r²SCAN+rVV10 elastic constants in VASP, 5 runs (100 atoms): 1,324 to 2,497 s each on 16 vCPUs (AMD EPYC, Intel Xeon).", "HSE06 levels in VASP, 4 runs (100 atoms): 161 to 260 s each on 16 vCPUs (AMD EPYC).", "r²SCAN optical spectrum in VASP, 4 runs (100 atoms): 549 to 1,106 s each on 16 vCPUs (AMD EPYC, Intel Xeon).", "r²SCAN+rVV10 elastic constants in VASP, with no result: 282 s on 16 vCPUs (AMD EPYC)."]}